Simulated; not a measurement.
{"property": "core-level binding energies and their shifts (XPS)", "surface": "Si(100)-(2×1), with one Cl on each dimer atom", "species": "tBuNH2 (tert-butylamine), after a reaction on the surface. Its N is bonded to 1 Si of the surface. Cl came loose from the slab. Within the slab 1 Si–Cl bond opened.", "structure_from": "r²SCAN+rVV10 in our DFT code relaxed it, after a search with a learned potential. That search was for the whole adsorbate and met this product on the way, so other products may lie lower, and the barrier to it wasn't calculated. In that functional it lies at -0.34 eV from the clean slab and the free adsorbate.", "series": ["Core levels of the products of the adsorption of ammonia and the primary amines, RNH2, on Si(100)-(2×1), with one Cl on each dimer atom, changing the group R", "Core levels of the products of the adsorption of tBuNH2 on Si(100), changing how the surface is ended"], "slab": "The slab was cut from the bulk crystal, with 7 atomic layers and an H-capped back. The lowest 2 layers and their H are held. Here its cell has 56 Si, 27 H, 8 Cl, 4 C and N in all, on 1.18 nm², which makes 0.85 of the added species per nm².", "definition": "A binding energy is the energy that takes one electron out of that atom's core shell, with the other electrons relaxed and the nuclei held, as in the main line of an X-ray photoelectron spectrum (XPS). It counts from the clean face's vacuum level, with the substrate's own lines held where they are on the clean face, as spectra are aligned in practice. A measured spectrum counts from the sample's Fermi level, and so lies several eV lower, so it's the distances between the lines here, the substrate's included, that compare with one. A shift is this line less the other, so that a positive one is a higher binding energy. Its initial-state part is the change in the depth of the shell's Kohn–Sham level without a hole, and its final-state part is the rest, which is negative where the hole is better screened. Satellites, multiplets and vibrations are left out.", "method": "Plane-wave PAW DFT in VASP 6.6.1, in r²SCAN, HSE06 and PBEsol, all on that one structure, with a cutoff of 450 eV, real-space projectors, Gaussian smearing of 0.05 eV, a shifted 2×2 mesh, and the Coulomb kernel cut off across the vacuum. The PAW files are Si_GW, H, Cl_GW, C and N_GW. Each energy is the difference of two self-consistent total energies, with and without the hole (ΔSCF). The hole is spherical and has no spin, and the rest of the core is frozen. The runs have no spin. The electron leaves the slab. Our own classical correction turns the thin slab, with a hole in every cell, into a thick solid with one hole. It treats the hole as a charge in a layered dielectric (after Komsa and Pasquarello, Phys. Rev. Lett. 110, 095505, 2013), whose permittivity is the slab's own answer to a field in r²SCAN. With a hole the bands' fillings are held, with few or no empty bands, so VASP's warnings of too few bands and of their order are expected. The energy is minimised until a step gains under 3 meV, or for at most 16 steps (twice, if those still gain over 30), in PBEsol from the ground state's orbitals, and then in each other functional from the last one's. That aims at the state which grows out of the ground state, though where the hole pulls an empty level down, electrons can drift into it. HSE06 took one point of that mesh, plus r²SCAN's change from there to the whole mesh. Charges are Bader's, from critic2, and count the hole's own. They're only a rough guide to a shift, since a hole makes its atom's basin swell, and the border between two atoms of one element moves easily. So a species' gain of Bader electrons overstates what the hole draws from the slab, most of all where its atom is bonded to the surface. A bond here is a distance within about 0.4 Å of the sum of two covalent radii.", "scale": "The calculation gives only differences, so each functional is made to match one measured line of each element, which no shift depends on: N 1s at 405.52 eV in NH3 gas (as given by Jana and Herbert, 2023); C 1s at 290.84 eV in CH4 gas (as given by Wang and Chong, 2025); Si 2p3/2 at 107.1 eV in SiH4 gas (our estimate from the 107.3 eV that Ozaki et al., 2016 give for Si 2p, which we take for the doublet's centre); Cl 2p3/2 at 207.39 eV in HCl gas (as given by Beach, 1985).", "known_errors": "Our lab check was on bare and ended faces of Si, Ge, diamond and SiC, small organic molecules on Si and Ge, and bare III–V faces. r²SCAN missed 31 measured shifts between two lines of one element in one sample by 0.12 eV on average, or 25% of their mean size (HSE06 by 0.12 eV and PBEsol by 0.14 eV), and by 0.6 at most, and had the right sign in 24 of the 25 of 0.2 eV or more. It missed 6 distances between lines of unlike elements by 0.17 eV on average, or 0.06% (HSE06 by 0.16 eV and PBEsol by 0.24 eV), and by 0.3 at most. In a change of those from one species or surface to another it missed by 0.23 eV, or 25% of the changes' mean size. That met our own marks. On the molecules by which we chose the PAW files, r²SCAN's shifts differed on average from those of all-electron PySCF, whose whole core relaxes, by 0.04 eV for N (1%; 8 molecules; 0.02 eV in the final-state part alone), 0.05 eV for C (1%; 10 molecules; 0.03 eV in the final-state part alone), 0.18 eV for Si (7%; 6 molecules; 0.11 eV in the final-state part alone) and 0.09 eV for Cl (3%; 7 molecules; 0.03 eV in the final-state part alone). In tests on a few insulators and semiconductors, a line moved by 0.03 eV on average and 0.16 at most with the holes twice as far apart, at the same coverage (21 holes, in PBEsol); by 0.03 eV on average and 0.10 at most with a thicker slab (9 holes, in PBEsol); by 0.01 eV on average and 0.08 at most with a finer k-mesh (15 holes, in PBEsol); by 0.03 eV on average and 0.13 at most with a cutoff of 600 eV and exact projectors (9 holes, in r²SCAN). No shift of a surface species from a free molecule was checked against measurements, and such a one also has the error of the face's vacuum level. The lines are for this coverage, and include the field of the species in the other cells. In three PBEsol tests outside metals, a quarter of the coverage moved a line by 0.14 to 0.37 eV, or 14 to 27% of the species' change to the vacuum level. A line also depends on its structure: bonds 0.02 Å shorter moved one molecule's Hf 4f by 0.22 eV.", "substrate": {"about": "Its own lines are of a hole on one atom near the clean slab's middle, which is only 6 Å under its outermost atoms, moved by their initial-state shifts to the mean of that element's atoms there.", "binding_energy_eV": {"Si 2p3/2": {"r²SCAN": 104.93, "HSE06": 105.07, "PBEsol": 105.01}}, "standard_deviation_of_those_atoms'_levels_in_r²SCAN_eV": {"Si": 0.14}, "electronic_permittivity_in_the_slab's_middle_in_r²SCAN": 11.6, "change_of_the_vacuum_level_from_the_clean_face's_in_r²SCAN_eV": -1.01}, "lines": [{"line": "N 1s", "atom": "N1", "which_is": "N in C4H11N, bonded to 2 H and C, and to Si of the surface", "atoms_like_it_with_itself": 1, "bond_lengths_ang": {"H": [1.03, 1.04], "C": [1.54], "surface Si": [1.9]}, "hydrogen_bonds": ["donated to Cl, 2.09 Å from the H", "donated to Cl, 2.41 Å from the H"], "height_over_the_clean_face's_outermost_heavy_atom_ang": -0.2, "binding_energy_eV": {"r²SCAN": 405.98, "HSE06": 406.08, "PBEsol": 405.86}, "shifts": [{"from": "free tBuNH2's N bonded to 2 H and C", "eV": {"r²SCAN": 1.45, "HSE06": 1.54, "PBEsol": 1.28}, "initial-state_part_in_r²SCAN_eV": 4.04, "final-state_part_in_r²SCAN_eV": -2.59}], "in_r²SCAN": {"bader_charge_without_and_with_the_hole_e": [-1.44, -1.4], "species'_gain_of_bader_electrons_with_the_hole": 0.26, "correction_for_the_hole's_images_already_included_eV": 2.77}}, {"line": "C 1s", "atom": "C2", "which_is": "C in C4H11N, bonded to 3 C and N", "atoms_like_it_with_itself": 1, "bond_lengths_ang": {"C": [1.51, 1.52, 1.53], "N": [1.54]}, "height_over_the_clean_face's_outermost_heavy_atom_ang": 1.2, "binding_energy_eV": {"r²SCAN": 292.08, "HSE06": 292.2, "PBEsol": 292.06}, "shifts": [{"from": "free tBuNH2's C bonded to N and 3 C", "eV": {"r²SCAN": 0.6, "HSE06": 0.66, "PBEsol": 0.45}, "initial-state_part_in_r²SCAN_eV": 2.26, "final-state_part_in_r²SCAN_eV": -1.66}], "in_r²SCAN": {"bader_charge_without_and_with_the_hole_e": [0.28, -0.76], "species'_gain_of_bader_electrons_with_the_hole": 0.19, "correction_for_the_hole's_images_already_included_eV": 3.0}}, {"line": "C 1s", "atom": "C3", "which_is": "C in C4H11N, bonded to 3 H and C", "atoms_like_it_with_itself": 3, "bond_lengths_ang": {"H": [1.09, 1.09, 1.09], "C": [1.52]}, "height_over_the_clean_face's_outermost_heavy_atom_ang": 1.6, "binding_energy_eV": {"r²SCAN": 290.33, "HSE06": 290.37, "PBEsol": 290.24}, "shifts": [{"from": "free tBuNH2's C bonded to 3 H and C", "eV": {"r²SCAN": -0.02, "HSE06": 0.0, "PBEsol": -0.15}, "initial-state_part_in_r²SCAN_eV": 1.48, "final-state_part_in_r²SCAN_eV": -1.5}], "in_r²SCAN": {"bader_charge_without_and_with_the_hole_e": [0.08, -1.14], "species'_gain_of_bader_electrons_with_the_hole": 0.13, "range_of_the_like_atoms'_initial-state_shifts_from_this_one_eV": [-0.04, 0.21], "correction_for_the_hole's_images_already_included_eV": 3.1}}, {"line": "Si 2p3/2", "atom": "Si4", "which_is": "surface Si bonded to 3 Si, and to N of the species", "atoms_like_it_with_itself": 1, "bond_lengths_ang": {"Si": [2.37, 2.37, 2.43], "species N": [1.9]}, "height_over_the_clean_face's_outermost_heavy_atom_ang": -1.9, "binding_energy_eV": {"r²SCAN": 106.01, "HSE06": 106.19, "PBEsol": 106.01}, "shifts": [{"from": "the substrate's own line", "eV": {"r²SCAN": 1.09, "HSE06": 1.12, "PBEsol": 1.0}, "initial-state_part_in_r²SCAN_eV": 0.94, "final-state_part_in_r²SCAN_eV": 0.15}], "in_r²SCAN": {"bader_charge_without_and_with_the_hole_e": [0.42, -0.5], "correction_for_the_hole's_images_already_included_eV": 2.53}}, {"line": "Cl 2p3/2", "atom": "Cl5", "which_is": "surface Cl with no bond", "atoms_like_it_with_itself": 1, "hydrogen_bonds": ["accepted from N, 2.09 Å from the H"], "height_over_the_clean_face's_outermost_heavy_atom_ang": -1.0, "binding_energy_eV": {"r²SCAN": 202.96, "HSE06": 202.94, "PBEsol": 203.03}, "in_r²SCAN": {"bader_charge_without_and_with_the_hole_e": [-0.7, -0.04], "correction_for_the_hole's_images_already_included_eV": 2.59}}], "agreement_of_the_functionals": {"shifts_whose_sign_they_agree_on": 3, "shifts_whose_sign_they_disagree_on": 0, "other_shifts_within_0.1_eV_of_zero_in_one_or_more": 1, "their_mean_span": "0.19 eV, or 24% of the shifts' mean size"}, "clean_face's_top_atoms'_binding_energies_in_r²SCAN_eV": ["Cl bonded to Si, 0.0 Å deep: 204.56", "Si bonded to Cl and 3 Si, 1.9 Å deep: 105.80", "Si bonded to 4 Si, 3.2 Å deep: 104.85"], "structure": {"about": "In Å, with z along the outward normal. The atoms with lines are numbered, and the rest of the species and the slab's nearest atoms follow.", "cell_ang": [[10.872, 0.0, 0.0], [0.0, 10.872, 0.0], [0.0, 0.0, 24.0]], "atoms": ["N1 0.00 0.00 0.00", "C2 0.14 -0.58 1.42", "C3 1.60 -0.54 1.82", "Si4 0.36 -0.87 -1.65", "Cl5 -2.88 -0.45 -0.78", "C -0.70 0.32 2.31", "C -0.42 -1.99 1.40", "H -0.36 1.36 2.26", "H -1.76 0.28 2.03", "H -0.60 -0.01 3.35", "H 1.72 -1.07 2.77", "H 2.24 -1.04 1.09", "H 1.95 0.48 1.95", "H -1.46 -1.99 1.11", "H -0.35 -2.42 2.41", "H 0.15 -2.65 0.74", "H -1.01 0.21 -0.12", "H 0.50 0.89 0.00", "Si 1.16 0.91 -2.99", "Si -1.64 -1.69 -2.63", "Cl 2.31 2.49 0.09", "Si 2.04 -2.62 -1.73", "Cl -3.19 -3.67 0.28", "Cl 2.74 -3.38 0.06", "Cl -6.02 -0.23 0.31", "Si -4.38 1.07 -2.85", "Cl -0.19 -5.78 0.20", "Si 2.93 1.90 -1.82", "Cl -2.98 2.70 0.29", "Si -2.97 -0.36 -4.12", "Si -2.49 -3.68 -1.68", "Si -0.35 -2.98 -4.31", "Si 2.47 -0.37 -4.45", "Si -6.25 0.20 -1.70", "Si -3.49 2.92 -1.70"]}, "run_times": ["the ground state of a slab in VASP, in PBEsol and then r²SCAN, with its answer to a field (96 atoms): 530 s on 16 vCPUs (AMD EPYC).", "the ground state of a slab in VASP, in PBEsol and then r²SCAN and then HSE06 (96 atoms): 745 s on 16 vCPUs (AMD EPYC).", "a core hole of a slab in VASP, in PBEsol and then r²SCAN, 5 runs (96 atoms): 207 to 316 s each on 16 vCPUs (AMD EPYC, Intel Xeon).", "a core hole of a slab in VASP, in PBEsol and then r²SCAN and then HSE06, 5 runs (96 atoms): 422 to 454 s each on 16 vCPUs (AMD EPYC, Intel Xeon)."]}